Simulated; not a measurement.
{"formula": "CaNi4Cu8", "space_group": "I4/mmm", "property": "orbital make-up of the electronic states", "method": {"name": "r²SCAN, with Löwdin's projections of the states", "program": "our DFT code", "known_error": "In our tests on 61 crystals, our DFT code and VASP agreed within 0.05 eV on a centre and 1 point on a share nine times in ten, but another choice of orbitals often changes a share by 10 to 60% of itself, and typically moves a centre by 0.1 eV, or by 0.3 for an early metal's d and 0.7 for a metal's p."}, "notes": ["Our DFT code projects the states on free atoms' orbitals, made orthogonal by Löwdin's method, and our own script averages over energy, so counts and shares are approximate.", "A shell's centre is the mean energy of the middle 80% of its filled states, over all its element's atoms, and its marks are the means around their 10% and 90% points. Its count includes its share of the bonds, so a formally empty shell has one too.", "Energies are from the Fermi level, and states are counted down to −12 eV. A shell may have gaps between its marks, so its centre is a mean and needn't be a level. Weight in a distant band can pull a mark far out, and the centre too.", "Densities of states are of both spins, and are converged to about 5%, except beside narrow peaks and in dips. Those at the Fermi level are averaged over about 0.1 eV, so beside a steep edge they take in its tail.", "The rest of the states lies in shells that aren't named, such as most elements' outer s, or in no orbital, as between the atoms. Most metals' empty p shells aren't projected on, so their neighbours' counts and shares take in part of that weight.", "The empty d shell of Ca is projected on for the shares, and not for the counts.", "The d shell of Ca is wide enough to take in part of the neighbours' states, so its weight at the Fermi level can be too high."], "values": {"filled_shells": {"Ni 3d": {"electrons_per_atom": 9.0, "centre_eV": -1.63, "lower_mark_eV": -3.7, "upper_mark_eV": -0.5}, "Cu 3d": {"electrons_per_atom": 9.8, "centre_eV": -2.96, "lower_mark_eV": -4.2, "upper_mark_eV": -1.5}}, "states_at_the_fermi_level_per_eV_per_atom": 0.51, "mean_states_per_eV_per_atom_in_ranges_from_the_fermi_level": {"−1.5 to 0 eV": 1.48, "−0.3 to 0 eV": 0.62, "0 to 0.3 eV": 0.43, "0 to 1.5 eV": 0.37}, "shares_at_the_fermi_level_percent": {"Ni 3d": 56, "Cu 3d": 16, "Ca 3d": 2, "the rest": 26}, "states_at_the_fermi_level_per_eV_per_atom_of_its_element": {"Ca 3d": 0.14, "Ni 3d": 0.93, "Cu 3d": 0.13}}, "structure": {"cell": {"a": 8.296, "c": 4.722}, "sites": [["Ca", "2a", 0, 0, 0], ["Ni", "8f", 0.25, 0.25, 0.25], ["Cu", "8i", 0.3522, 0, 0], ["Cu", "8j", 0.2722, 0.5, 0]], "relaxed_in": "r²SCAN", "starting_structure": "a calculated one from the Alexandria database"}, "ground_state": {"method": "r²SCAN", "program": "our DFT code", "energy_above_hull_meV_per_atom": 29, "magnetic_order": "none"}, "notes_on_the_results": {"notes": ["Within 1.5 eV of the Fermi level the density of states, per eV and atom and averaged over about 0.1 eV, is highest (2.87) at −0.95 eV. Within 1.5 eV of the Fermi level it is lowest (0.31) at +1.00 eV."]}, "run_times": {"this_property": ["Our DFT code, r²SCAN single point with density of states, 2 runs (13 atoms, 9×9×9 k-mesh, 16×16×16 k-mesh for the density of states): 35 to 67 s each on 16 vCPUs.", "Of these, the runs added for the analysis of the shells (methods run: r²SCAN) used 18 vCPU-minutes.", "Of these, the runs added for the analysis of the Fermi level (methods run: r²SCAN) used 9.3 vCPU-minutes.", "A calculation may also rest on runs that weren't added for it."]}}